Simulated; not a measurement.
{"formula": "NiPd2Te2", "space_group": "Ibam", "property": "relaxed structure and formation energy", "method": {"name": "r²SCAN", "program": "our DFT code", "known_error": "On compounds other than oxides and halides in our tests, it missed measured formation enthalpies by 0.06 eV per atom and volumes by 1.6% on average. Its competing phases and elements may have used any of our builds. Put on one zero, their energies agreed within 0.13 meV per atom in nine of ten, but about one magnetic run in fifty ended in another state."}, "notes": ["A learned potential took the relaxation's first steps, and DFT finished it. No distortion of lower symmetry was looked for, except any that an order of spins or orbitals brings, so the crystal may be unstable against one.", "The values with spin–orbit coupling rest on a further run, with no atom moved. All the others leave it out. In our tests on six compounds, our DFT code and VASP differed by 0.01 eV per atom on average in the coupling's effect on the formation energy.", "The hull is built from a list of measured and predicted phases of these elements, in the same method. Most of those were relaxed by a learned potential and then loosely by DFT, which in a few left the potential's cell as it was.", "In our tests the cohesive energies of 22 transition metals missed by 0.4 eV per atom on average, and a compound carries its elements' errors in proportion.", "The states at the Fermi level are averaged over about 0.1 eV.", "The formation energy is relative to ferromagnetic fcc Ni, fcc Pd (ferromagnetic in r²SCAN, unlike the real metal; the moments lower that metal by about 10 meV per Pd atom) and trigonal Te.", "Our list of phases has no other structure of this formula, so none was compared."], "structure": {"cell": {"a": 6.36, "b": 11.462, "c": 5.123}, "sites": [["Ni", "4a", 0, 0, 0.25], ["Pd", "8j", 0.132, 0.3953, 0], ["Te", "8j", 0.2213, 0.1441, 0]], "relaxed_in": "r²SCAN", "before_relaxation": {"source": "a calculated one from the Materials Project", "space_group": "Ibam", "cell": {"a": 6.366, "b": 11.45, "c": 5.123}, "sites": [["Ni", "4a", 0, 0, 0.25], ["Pd", "8j", 0.1314, 0.3949, 0], ["Te", "8j", 0.2211, 0.1443, 0]]}}, "values": {"formation_energy_eV_per_atom": -0.298, "energy_above_hull_meV_per_atom": 21, "cohesive_energy_eV_per_atom": 3.78, "band_gap_eV": 0.0, "states_at_fermi_level_per_eV_per_atom": 0.52, "unenhanced_sommerfeld_coefficient_mJ_per_K2_per_mol_of_atoms": 1.22, "density_g_per_cm3": 9.37, "volume_Å3_per_atom": 18.67, "magnetic_order": "none", "formation_energy_with_spin_orbit_eV_per_atom": -0.287, "band_gap_with_spin_orbit_eV": 0.0, "states_at_fermi_level_with_spin_orbit_per_eV_per_atom": 0.51, "dimensions_of_bonding": 3, "is_polar": false, "nearest_neighbours_Å": {"Ni–Te": 2.52, "Pd–Te": 2.65}, "neighbours": {"Ni": "4 Te at 2.52 Å, 2 Ni at 2.56 Å and 4 Pd at 2.93 Å [NiTe₄ tetrahedron, angles 98 to 119°]", "Pd": "5 Te at 2.65 to 3.00 Å, 2 Ni at 2.93 Å and 3 Pd (1 at 2.93 and 2 at 3.06 Å)", "Te": "2 Ni at 2.52 Å and 5 Pd at 2.65 to 3.00 Å"}, "lowest_mixture_of_other_formulas": [{"formula": "Pd3Te2", "space_group": "R32", "share_of_atoms": 0.667, "formation_energy_eV_per_atom": -0.398, "structure_is_from": "OQMD"}, {"formula": "Ni3Te2", "space_group": "R32", "share_of_atoms": 0.333, "formation_energy_eV_per_atom": -0.162, "structure_is_by_analogy": true}], "energy_above_that_mixture_meV_per_atom": 21}, "notes_on_the_results": {"notes": ["Through its 4 Te, Ni shares edges with 2 Ni and 4 Pd, and corners with 12 Pd. Through its 5 Te, Pd shares edges with 2 Ni and 7 Pd, and corners with 6 Ni and 6 Pd (Pd–Te–Pd 111 to 173°).", "The Ni₃Te₂ in the mixture lies 14 meV per atom below a measured form, which is in space group P2_1/m (COD 1533591).", "The relaxed crystal is itself among the listed phases, one from the Materials Project, and the Materials Project or the COD lists a sample in its space group.", "No lower state came from starting with parallel or opposed spins."]}, "run_times": {"relaxation_and_ground_state": ["Our DFT code, r²SCAN single point, 9 runs (10 atoms): from 9 s (160 k-points, light settings) to 29 s (576 k-points) on 4 vCPUs (AMD EPYC), summing to 2.7 min.", "Our DFT code, r²SCAN single point, 4 runs (20 atoms, spin-polarised, light settings): from 13 s (80 k-points) to 28 s (96 k-points) on 16 vCPUs (AMD EPYC), summing to 75 s.", "Our DFT code, r²SCAN relaxation, 2 runs (10 atoms, 6 steps): 13 s (240 k-points) and 17 s (576 k-points) on 16 vCPUs (AMD EPYC).", "Our DFT code, r²SCAN single point with band energies (10 atoms, 240 k-points, bands at 207 k-points): 13 s on 16 vCPUs (AMD EPYC).", "Our DFT code, r²SCAN single point with density of states (10 atoms, 135 k-points, 1,080-point k-mesh for the density of states): 11 s on 16 vCPUs (AMD EPYC).", "Our DFT code, r²SCAN+SOC single point with density of states (10 atoms, 135 k-points, 1,080-point k-mesh for the density of states): 36 s on 16 vCPUs (AMD EPYC).", "Together these used 55 vCPU-minutes."]}}